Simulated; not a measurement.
{"series": "Knocking atoms off bare Al(111), then modified (added F: 1 in the cell, or 1.2 per nm²), along the normal", "what_changes": "the kicked atoms", "about": "These values are gathered from the members' own records, and the series may have further members that aren't given here. A pair of members is compared in the methods that have both. The methods disagree on it if two put it in opposite orders, each by more than any stated margin, and it's otherwise too close to tell if one is within that margin. Signs are counted likewise. A percentage is null where the mean size is within the margin. Agreement between methods doesn't show that they're right.", "quantities": [{"quantity": "the least kick that takes it off, in eV", "methods_and_checks": ["Molecular dynamics in r²SCAN in VASP, on few k-points, with each threshold found to within 3%. Where surfaces are compared, each has one site, chosen for its few bonds to the host, and beside a foreign atom if any is. It needn't be the easiest site. A group's atoms all get the same velocity, and the threshold for a recoil of just one of them could be quite different. A sample was searched again in other functionals. Three thresholds in r²SCAN were checked against electron-beam damage. A threshold's largest part is the energy to free an atom, which was checked by 24 elements' cohesive energies, without zero-point or spin–orbit terms. In r²SCAN those are a mean of 0.36 eV (6%) off, and the differences between elements 0.51 eV (25%), of which 94% have the right sign. The three thresholds meet the marks that were set beforehand, but those differences miss theirs, of 20%, so a comparison between elemental solids is rough."], "members": [{"member": "AlF from atom 56, with 6 bonds to Al", "r²SCAN": 2.56}, {"member": "F from atom 60, with 1 bond to Al", "note": "Its own record lists doubts.", "r²SCAN": 6.31}]}, {"quantity": "the frozen removal energy, in eV", "methods_and_checks": ["In VASP, on few k-points. The energy to take the kicked atoms far away with every atom frozen, theirs and the slab's, as single points on the r²SCAN structure. The slab and the free atoms are each neutral, and each the lowest that a few starting spins led to. The other methods start from r²SCAN's electronic states, and only rVV10 has long-range dispersion. Nothing relaxes, so it's more than a desorption energy. It can't be measured."], "members": [{"member": "AlF from atom 56, with 6 bonds to Al", "r²SCAN": 2.3, "r²SCAN+rVV10": 2.48, "PBEsol": 2.39, "RPBE": 1.75}, {"member": "F from atom 60, with 1 bond to Al", "note": "Its own record lists doubts.", "r²SCAN": 5.26, "r²SCAN+rVV10": 5.29, "PBEsol": 5.53, "RPBE": 5.02}], "agreement": {"margin": 0.1, "all methods": {"on_each_member's_sign": {"agree": 2, "disagree": 0}, "on_each_pair's_order": {"agree": 1, "disagree": 0}}, "r²SCAN+rVV10 against r²SCAN": {"on_each_member's_sign": {"agree": 2, "disagree": 0}, "on_each_pair's_order": {"agree": 1, "disagree": 0}, "mean_difference": 0.105, "mean_absolute_difference_as_percent_of_the_mean_size": 2.8, "mean_absolute_difference_in_changes_between_members_as_percent_of_their_mean_size": 5.1}, "PBEsol against r²SCAN": {"on_each_member's_sign": {"agree": 2, "disagree": 0}, "on_each_pair's_order": {"agree": 1, "disagree": 0}, "mean_difference": 0.18, "mean_absolute_difference_as_percent_of_the_mean_size": 4.8, "mean_absolute_difference_in_changes_between_members_as_percent_of_their_mean_size": 6.1}, "RPBE against r²SCAN": {"on_each_member's_sign": {"agree": 2, "disagree": 0}, "on_each_pair's_order": {"agree": 1, "disagree": 0}, "mean_difference": -0.395, "mean_absolute_difference_as_percent_of_the_mean_size": 10.4, "mean_absolute_difference_in_changes_between_members_as_percent_of_their_mean_size": 10.5}}}]}